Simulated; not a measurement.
{"formula": "MnInAlTe4", "space_group": "I-4", "property": "band gap", "method": {"name": "HSE06, without phonons or spin–orbit coupling, but for the values that name the coupling", "program": "dft", "known_error": "In our tests on eight chalcogenides of divalent manganese, HSE06 missed the measured gap by 0.3 eV on average, and was about 1 eV too narrow in the one oxide."}, "notes": ["Whether the gap is direct is judged in the zone of the magnetic cell, which is twice as large as the crystal's primitive cell and folds its bands.", "That is with the moments along c, and is only an estimate, since a magnet's band edges may be other states in the two methods.", "The remaining notes are on the crystal's structure and ground state.", "r²SCAN+rVV10 can choose the wrong magnetic order, or give one to a crystal that really has none."], "values": {"band_gap_eV": 1.95, "gap_type": "indirect", "least_direct_gap_eV": 2.16, "band_gap_with_spin_orbit_eV": 1.79}, "structure": {"cell": {"a": 6.228, "c": 11.97}, "sites": [["Mn", "2a", 0, 0, 0], ["In", "2b", 0, 0, 0.5], ["Al", "2c", 0, 0.5, 0.25], ["Te", "8g", 0.2363, 0.2533, 0.8603]], "relaxed_in": "r²SCAN+rVV10", "starting_structure": "a calculated one, made by putting other elements into a structure from the Materials Project or the Crystallography Open Database and relaxing it with the learned potential PET-OMat"}, "ground_state": {"method": "r²SCAN+rVV10", "program": "dft", "energy_above_hull_meV_per_atom": 0, "band_gap_eV": 1.4, "band_gap_with_spin_orbit_eV": 1.24, "magnetic_order": "antiferromagnetic"}, "notes_on_the_results": {"notes": ["The gap with spin–orbit coupling is HSE06's, less the 0.16 eV that the coupling takes from the gap in r²SCAN+rVV10 on this structure."]}, "run_times": {"this_property": ["HSE06 single point with band energies (14 atoms, 18 k-points, bands at 6 k-points, spin-polarised): 77 s on 16 vCPUs (AMD EPYC)."]}}